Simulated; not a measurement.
{"property": "migration barrier of a dopant or an impurity", "host": "Cu2O", "host_structure": "cuprite", "guest": "H", "defect": "interstitial H", "charge": 1, "unpaired_electrons": 0, "choice_of_charge": "A rough first look in r²SCAN tried the charges +1 and −1. This one was taken as the lowest of those over part of the gap. It needn't be the stable one at a given Fermi level.", "definition": "The highest point of the lowest path that was found on which the guest can travel without end in at least one direction, counted from the defect's lowest form (a form is a relaxed local minimum), at a fixed charge and spin. As for diffusion in equilibrium, the path needn't pass through that form, though a guest that starts there has to get out of it first. The guest may take a host atom's site while that atom stays beside it (within 3.3 Å for the lowest form, unless the path has a lower one, and about 4.7 Å on the way, or 0.3 Å more in the larger cell). It leaves out the energy to form the defect, and any trapping at others.", "method": "Plane-wave PAW DFT in our DFT code, on the host's r²SCAN lattice, with the supercell fixed and all atoms free. Forms were relaxed from many starts and joined by climbing-image elastic bands, in r²SCAN at 420 eV, in 96 sites with one mean-value k-point. The search then went on from its low forms and hops in 192 sites with one mean-value k-point. In all it took 44 relaxations and 16 bands in r²SCAN. r²SCAN's barrier is from single points on the deciding structures, at 520 eV with 2×2×2 k-points. HSE06's adds to each of those the change from r²SCAN to HSE06 in the 96-site cell, where both relaxed the forms and the bands. HSE06 had no search of its own. The barrier has no spin polarisation. Single points at 420 eV, with the searches' k-points, then tested the lowest form and the highest saddle against r²SCAN's triplet and, if that lay under 2.5 eV above, against a start with opposite spins. Warnings about magnetism can come from those. A charged cell has a uniform background, and no correction, which would nearly cancel in a barrier. There is no zero-point, thermal, spin–orbit or added dispersion term.", "known_errors": "Against measured barriers of interstitials, r²SCAN missed 13 in covalent semiconductors, mostly silicon, by 0.11 eV on average (at worst 0.75 too low); 5 of H, Li and He in TiO₂, SnO₂ and In₂O₃ by 0.42 eV on average (at worst 1.15 too low); and 10 loosely measured ones, most in nitrides, by 0.43 eV on average (at worst 1.15 too low). HSE06 did about as well. None was of a halogen or in HfO₂, ZrO₂ or Al₂O₃, and a measured barrier can include trapping or be along a harder direction. The search can miss a lower form or path. A second one, with other random starts and twice the effort, moved 3 of 97 barriers by over 0.1 eV. VASP, on the same structures, came within 0.02 eV of 18 r²SCAN barriers of closed-shell defects in hosts with a gap, on average, and 0.11 at worst.", "migration_barrier_eV": {"r2SCAN": 0.25, "HSE06": 0.17}, "r2SCAN_barrier_is_for_travel": "in all three dimensions", "directions": {"about": "These are r²SCAN's as relaxed, and those by extent count from form A. Directions and planes are in the conventional cell, and stand for their equivalents, which together may span more dimensions than one path does. All but the lowest had a lighter search, and so are upper bounds.", "r2SCAN_barriers_by_extent_of_travel_eV": {"in all three dimensions": 0.22}}, "path": {"about": "Structures and energies here are r²SCAN's as relaxed, before the final single points, and energies count from form A. A letter stands for all of a form's copies by symmetry, and a hop may be taken either way. Up to five of the lowest forms are listed, with those on the path. Other atoms than those named may lie well off their sites.", "forms": {"A": {"r2SCAN_energy_eV": 0.0, "is": "H between the sites. Nearest to the guest are 4 Cu at 1.79 to 1.83 Å."}, "B": {"r2SCAN_energy_eV": 0.44, "is": "H between the sites. Nearest to the guest are 1 O at 0.98 Å."}}, "hops": [{"hop": 1, "between": ["A", "A"], "largest_moves": "H by 2.2 Å", "r2SCAN_energies_along_it_eV": [0.0, 0.12, 0.22, 0.16, 0.01, -0.04], "is_the_highest": true}], "a_sequence_of_hops_that_repeats": [1], "at_the_highest_saddle": "Nearest to the guest are 2 Cu at 1.59 Å."}, "r2SCAN_as_relaxed_by_sites_in_the_supercell_eV": {"96": 0.21, "192": 0.22, "96, for the larger cell's form and saddle": 0.2}, "structures": {"about": "The cells are the host's r²SCAN ones. The atoms are those within 4.5 Å of the guest, in Å from it, as r²SCAN relaxed them. The saddle needn't lie beside the lowest form.", "space_group": "Pn-3m (224)", "conventional_cell_ang": [[4.246, 0.0, 0.0], [0.0, 4.246, 0.0], [0.0, 0.0, 4.246]], "supercell_ang": [[8.491, 8.491, 8.491], [-8.491, 8.491, -8.491], [-8.491, 8.491, 8.491]], "lowest_form": ["H 0.00 0.00 0.00", "Cu 0.98 1.15 -0.96", "Cu -1.00 -1.14 -0.96", "Cu 0.97 -1.15 1.00", "Cu -1.00 1.15 1.00", "O -0.01 -2.38 0.02", "O -0.01 2.38 0.02", "O 2.02 0.03 -2.00", "O -2.04 -0.02 -2.00", "O 2.02 -0.02 2.04", "O -2.05 0.03 2.04", "Cu 1.06 -1.05 -3.13", "Cu -1.08 1.07 -3.13", "Cu 3.15 -1.06 -1.04", "Cu 3.15 1.07 1.08", "Cu 1.06 1.07 3.17", "Cu -3.18 1.07 -1.04", "Cu -1.08 -1.06 3.17", "Cu -3.18 -1.06 1.08", "Cu 1.09 -3.33 -1.09", "Cu -1.12 3.34 -1.08", "Cu 1.09 3.34 1.13", "Cu -1.12 -3.33 1.13"], "highest_saddle": ["H 0.00 0.00 0.00", "Cu -1.12 -0.04 1.13", "Cu 1.12 -0.04 -1.13", "O -0.04 1.00 2.21", "O 0.04 1.00 -2.21", "O -2.20 -1.07 0.03", "O 2.20 -1.07 -0.03", "Cu 1.05 2.07 1.17", "Cu -1.05 2.07 -1.17", "Cu 1.16 -2.16 1.05", "Cu -1.16 -2.16 -1.05", "Cu 1.07 -0.05 3.24", "Cu -1.07 -0.05 -3.24", "Cu -3.24 -0.03 -1.07", "Cu 3.24 -0.03 1.07", "O 2.09 3.08 0.04", "O -2.09 3.08 -0.04", "O 0.04 -3.17 2.09", "O -0.04 -3.17 -2.09", "Cu -3.18 2.06 1.04", "Cu 3.18 2.07 -1.04", "Cu -1.04 -2.14 3.17", "Cu 1.04 -2.14 -3.17", "Cu -1.10 2.09 3.24", "Cu 1.10 2.09 -3.24", "Cu 3.23 -2.16 -1.09", "Cu -3.23 -2.16 1.09", "Cu 1.06 4.17 -1.03", "Cu -1.07 4.17 1.03", "Cu -3.16 -0.04 3.16", "Cu 3.16 -0.04 -3.16"]}, "warnings_in_any_run_including_those_set_aside": {"cutoff_below_recommended": "The cutoff of 420 eV is below the recommended 500 eV.", "neb_end_point": "The last end point is roughly 0.003 eV above its minimum, with a residual force of 0.0422 eV/Å, so the barrier from this end point is underestimated.", "lost_moment": "An atom or the cell lost its initial magnetic moment."}, "run_times": ["a first look at one charge, with several r²SCAN relaxations side by side, in our DFT code (97 atoms): 247 s on 16 vCPUs (AMD EPYC).", "a stretch of the search, which is many r²SCAN relaxations and elastic bands, in our DFT code, 2 runs (97 to 193 atoms): 2,069 to 2,736 s each on 16 vCPUs (AMD EPYC).", "r²SCAN single point, in our DFT code, 2 runs (97 atoms): 31 to 32 s each on 16 vCPUs (AMD EPYC).", "r²SCAN single point, at the higher cutoff and on the finer mesh, in our DFT code, 2 runs (193 atoms): 332 to 398 s each on 16 vCPUs (AMD EPYC).", "relaxations in r²SCAN and then in HSE06, in our DFT code (97 atoms): 147 s on 16 vCPUs (AMD EPYC).", "elastic bands in r²SCAN and then in HSE06, with their ends' relaxations, in our DFT code (97 atoms): 763 s on 16 vCPUs (AMD EPYC).", "HSE06 single point, in our DFT code (97 atoms): 141 s on 16 vCPUs (AMD EPYC).", "r²SCAN single points that test a closed shell against spin-polarised states, in our DFT code (193 atoms): 841 s on 16 vCPUs (AMD EPYC).", "r²SCAN and HSE06 single points that test a closed shell against spin-polarised states, in our DFT code, 2 runs (97 atoms): 1,209 to 1,279 s each on 16 vCPUs (AMD EPYC)."]}